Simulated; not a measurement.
{"formula": "Cr2GeC", "space_group": "P6_3/mmc", "property": "the elastic constants, and the bulk, shear and Young's moduli", "method": {"name": "small strains, starting from the crystal as relaxed in revPBE+D3", "program": "our DFT code", "run_in": "revPBE+D3", "as_run": ["Our DFT code strained the relaxed crystal, in revPBE+D3."], "in_general": "The cell is strained slightly along each independent direction, its atoms are relaxed, and the elastic constants are read from the stresses, in the ground state's own method and magnetic order. The moduli are Hill's means for a dense polycrystal at 0 K. They say how a perfect crystal gives at first, and nothing of when it yields or breaks. Our DFT code, VASP or ABINIT gives the forces and stresses, and our own scripts fit the constants to them. Outside our DFT code they also relax the atoms, and they correct VASP's stress for its cutoff."}, "notes": ["Our DFT code strained the relaxed crystal, in revPBE+D3."], "values": {"bulk_modulus_in_GPa": 208, "shear_modulus_in_GPa": 104, "Young's_modulus_in_GPa": 267}, "structure": {"cell": {"a": 2.9, "c": 11.871}, "sites": [["Cr", "4f", "1/3", "2/3", 0.5871], ["Ge", "2c", "1/3", "2/3", 0.25], ["C", "2a", 0, 0, 0]], "relaxed_in": "revPBE+D3", "starting_structure": "a calculated one from the Materials Project"}, "notes_on_the_results": {"notes": ["Elastic constants in GPa (atoms relaxed under strains of about 2%, x along a and y in the plane of a and b, averaged over magnetic domains): C₁₁ = 317, C₁₂ = 137, C₁₃ = 148, C₃₃ = 381, C₄₄ = 120.", "A polycrystal, by Hill's mean: bulk modulus 208 GPa, shear modulus 104 GPa, Young's modulus 267 GPa, Poisson's ratio 0.29."]}, "run_times": {"this_calculation": ["Our DFT code, revPBE+D3 relaxation in a fixed cell for the elastic constants, 7 runs (16 atoms, 1,716 k-points, spin-polarised): from 4.5 min (4 steps) to 15 min (5 steps) on 16 vCPUs, summing to 60 min."]}}